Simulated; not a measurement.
{"formula": "TiAl3", "space_group": "I4/mmm", "property": "dilute substitutional solute", "of": {"solute": "Au"}, "method": {"name": "r²SCAN supercell, relaxed in a fixed cell and corrected for its strain", "program": "dft", "known_error": "In pure non-magnetic metals, plain r²SCAN missed 22 measured heats of solution by 0.13 eV on average and up to 0.5, 32 changes of volume by 0.6 Å³ and up to 3.8, with transition metals' the worst, and 18 bindings with a vacancy by 0.07 eV and up to 0.2, and all three heats at saturation were 0.3 to 0.7 eV too high; no compound was checked."}, "notes": ["One atom of Au took the place of one of Al or Ti in a supercell of 80 atoms that repeats every 8.6 Å, and the atoms were relaxed in the fixed cell. Each of seven unlike sites was calculated.", "An element's sites are numbered in the order in which the structure lists them."], "structure": {"cell": {"a": 3.853, "c": 33.607}, "sites": [["Ti", "4e", 0, 0, 0.0583], ["Ti", "4e", 0, 0, 0.3135], ["Al", "4c", 0, 0.5, 0], ["Al", "4d", 0, 0.5, 0.25], ["Al", "4e", 0, 0, 0.1873], ["Al", "4e", 0, 0, 0.4377], ["Al", "8g", 0, 0.5, 0.1236]], "relaxed_in": "r²SCAN", "starting_structure": "a calculated one from the Materials Cloud three-dimensional crystals database, as copied in the data set Massive Atomic Diversity"}, "values": {"replaces": "Al", "site": ["Al", "4c", 0, 0.5, 0], "heat_of_solution_from_its_element_eV": -0.6, "chemical_potential_of_the_replaced_atom_for_that_heat_from_its_element_eV": -0.34, "heat_of_solution_at_saturation_eV": 0.16, "change_of_volume_Å3_per_solute_atom": 1.9}, "ground_state": {"method": "r²SCAN", "program": "dft", "energy_above_hull_meV_per_atom": 0, "magnetic_order": "none"}, "notes_on_the_results": {"notes": ["Its heat of solution on Al1 is −0.60 eV, counted from fcc Au (space group Fm-3m), so dissolving it gives off heat. That is for the growth of the host that favours the solute most, with a chemical potential, counted from the element at 0 K, of −0.34 eV for Al, in equilibrium with solid TiAl₂ from the Materials Project. The heat would be −0.37 eV on Al5, −0.26 eV on Al2, −0.20 eV on Al4, 0.15 eV on Ti1, 0.16 eV on Ti2 and 0.37 eV on Al3, in the growth that favours each. So those differences needn't be site preferences. The Au prefers the site of Al1 to that of Ti1 by 1.78 eV where the host is grown poorest in Al, and the site of Al1 to that of Ti1 by 0.41 eV where it is poorest in Ti. At saturation the heat on Al1 is 0.16 eV, with chemical potentials, counted from the elements at 0 K, of −0.76 eV for Au and −0.34 eV for Al, in equilibrium with solid AuAl₂ from the Materials Project and solid TiAl₂ from the Materials Project. The higher the heat at saturation, the less dissolves.", "With the Au on Al1, relaxing moves the nearest atoms: 8 Al by 0.03 Å inwards; 4 Ti by 0.08 Å outwards. The Au stays on the site, and as nearest neighbours has 8 Al at 2.68 to 2.82 Å and 4 Ti at 2.83 Å. By the cell's stress and the host's bulk modulus, each atom of Au would swell the crystal by 1.9 Å³, or 12% of a mean atom's volume. This state has no moments, and no run started with one on the solute.", "On Al5 the Au would change the volume by +1.5 Å³, and has 8 Al at 2.70 to 2.87 Å and 4 Ti at 2.95 Å. On Al2 it would change the volume by +1.7 Å³, and has 8 Al at 2.71 to 2.81 Å and 4 Ti at 2.92 Å. On Al4 it would change the volume by +2.8 Å³, and has 8 Al at 2.73 to 2.90 Å and 4 Ti at 2.81 Å. On Ti1 it would change the volume by +4.8 Å³, ends 0.56 Å off the site, and has 12 Al at 2.64 to 3.17 Å.", "No site between the atoms was calculated. Each cell was relaxed again after the Au had been pushed 0.3 Å off its place, so that no symmetry could hold it. That gained no more than 0.02 eV. A lower form may still have been missed. Zero-point motion and the entropy of vibrations are left out."]}, "run_times": {"this_property": ["Choice of a supercell: 3 s on 16 vCPUs (AMD EPYC).", "r²SCAN single point, 17 runs: from 40 s (16 atoms, 700 k-points) to 5.2 min (80 atoms, 140 k-points) on 16 vCPUs (AMD EPYC), summing to 41 min.", "r²SCAN relaxation in a fixed cell, 21 runs (80 atoms, 18 k-points): from 38 s (4 steps) to 1.9 min (8 steps) on 16 vCPUs (AMD EPYC), summing to 25 min.", "Together these used 18 vCPU-hours.", "Its runs, timed or not, include those on the perfect crystal, but not any shared ones behind its elements' energies and its competing phases."]}}